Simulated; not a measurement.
{"formula": "Ca2SBr2", "space_group": "R-3m", "property": "refractive index and optical absorption", "method": {"name": "r²SCAN+rVV10 by independent particles, moved to HSE06's gap, without excitons, local fields, phonons or spin–orbit coupling", "program": "dft", "known_error": "In our tests on 54 crystals with direct gaps over 1.2 eV, it missed the refractive index measured below the gap by 3% on average, while Abbe numbers were about a quarter too high, and absorption near the edge was often only half the measured."}, "notes": ["Local fields would lower the index and the absorption most for light polarised perpendicular to its layers. In our tests on four layered semiconductors, that index less the one within the layers was 0.2 to 0.6 too high, so a large birefringence may be half the real one, and a small one many times too small or of the wrong sign.", "Coordinates of k are in the reciprocal axes of the conventional cell.", "The remaining notes are on the crystal's structure and ground state.", "The gap in r²SCAN+rVV10 is typically 20 to 30% too narrow, by our tests."], "caution": "Some of these results are doubtful; see the notes after them.", "structure": {"cell": {"a": 4.105, "c": 28.835}, "sites": [["Ca", "6c", 0, 0, 0.3895], ["S", "3a", 0, 0, 0], ["Br", "6c", 0, 0, 0.2213]], "relaxed_in": "r²SCAN+rVV10", "starting_structure": "a calculated one from the Alexandria database"}, "values": {"refractive_index_at_long_wavelengths": 1.9, "electronic_permittivity": 3.6, "refractive_index_at_589_nm": 1.94, "refractive_index_at_589_nm_by_polarisation": {"across c": 1.95, "along c": 1.93}, "birefringence_at_long_wavelengths": 0.021, "birefringence_at_589_nm": 0.023, "abbe_number": 28, "onset_of_direct_absorption_at_1_per_μm_eV": 5.37, "onset_above_band_gap_eV": 0.77, "onset_of_direct_absorption_at_10_per_μm_eV": 5.39, "direct_absorption_at_589_nm_per_μm": 0, "efficiency_of_an_ideal_solar_cell_0.5_μm_thick_by_direct_absorption_percent": 0.0}, "ground_state": {"method": "r²SCAN+rVV10", "program": "dft", "energy_above_hull_meV_per_atom": 9, "magnetic_order": "none"}, "notes_on_the_results": {"notes": ["Every transition is moved up by 0.79 eV, which makes the least direct gap 5.37 eV, as in HSE06. The band gap in HSE06 is 4.60 eV, and without phonons nothing is absorbed between the two.", "The transition across r²SCAN+rVV10's least direct gap, at the zone-boundary point k = (0.5, 0, 0.5), is allowed: its Kane energy 2|p|²/m is 1.73 eV, as a mean over polarisations (0.80 across c and 3.6 along c). Another strong transition lies only 0.04 eV higher, and isn't counted.", "Up to 12 eV, the mean ε₂, smoothed by 0.1 eV, has peaks of 3.8 at 6.0 eV and 6.2 at 8.1 eV.", "Spin–orbit coupling, which is left out, narrows the band gap by 0.07 eV, and may move the onsets by as much.", "The onsets share the error of HSE06's gap. In our tests on crystals other than halides to which it gave 4 to 6 eV, HSE06 missed 14 measured band gaps by 0.4 eV on average, nearly always too narrow, and 28 edges of absorption by as much, either way."]}, "run_times": {"this_property": ["HSE06 single point with band energies (5 atoms, 49 k-points, bands at 4 k-points): 9 s on 16 vCPUs (Intel Xeon).", "r²SCAN+rVV10 single point with independent-particle optics (5 atoms, 121 k-points, 56 bands, k·p interpolation between the k-points): 11 s on 4 vCPUs (AMD EPYC).", "r²SCAN+rVV10 single point with independent-particle optics (5 atoms, 121 k-points, 1 k-point for the optics, 25 empty bands): 15 s on 4 vCPUs (Intel Xeon).", "Together these used 4.1 vCPU-minutes."]}}